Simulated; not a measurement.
{"formula": "KCeI4", "space_group": "C2/m", "property": "Bader charges", "method": {"name": "r²SCAN+rVV10, with Bader's analysis of the density", "program": "our DFT code", "known_error": "In our tests on over 100 crystals, our DFT code's and VASP's mean charges of an element differed by 0.01 e in the median, and by about 0.3 e at most, in perchlorates, where our DFT code's match a calculation with all the electrons."}, "notes": ["A Bader charge is not an oxidation state: in a salt it's usually smaller, and in an alloy it also counts how the atoms share the space.", "Our own script averages the atoms' charges, and gives any maximum of the density on a bond between two like atoms of a non-metal or metalloid to those atoms.", "The values leave out spin–orbit coupling.", "The remaining notes are on the crystal's structure and ground state.", "r²SCAN leaves the 4f electron of trivalent Ce at the Fermi level, which can make an insulator a metal. A partly filled 4f shell has several states in r²SCAN, and a calculation can end in one that is up to 0.1 eV per atom above the lowest.", "r²SCAN+rVV10 can choose the wrong magnetic order, or give one to a crystal that really has none."], "caution": "The crystal's structure or ground state is in some doubt; see the notes after the results.", "structure": {"cell": {"a": 13.994, "b": 4.705, "c": 8.622, "beta": 102.76}, "sites": [["K", "2a", 0, 0, 0], ["Ce", "2d", 0, 0.5, 0.5], ["I", "4i", 0.1283, 0, 0.3998], ["I", "4i", 0.3679, 0, 0.1614]], "relaxed_in": "r²SCAN+rVV10", "starting_structure": "a calculated one from the Alexandria database"}, "values": {"mean_charges_e": {"K": 0.83, "Ce": 1.85, "I": -0.67}, "mean_basin_volumes_Å3": {"K": 23.0, "Ce": 22.5, "I": 55.4}}, "ground_state": {"method": "r²SCAN+rVV10", "program": "our DFT code", "energy_above_hull_meV_per_atom": 65, "magnetic_order": "antiferromagnetic", "kind_of_order_is_decided_in_this_method": false}, "notes_on_the_results": {"notes": ["The basins leave out 4% of the cell, where the density is under 0.001 electrons per bohr³.", "The remaining notes are on the crystal's structure and ground state.", "The magnetic order is undecided, since the states that were compared may fill their orbitals differently.", "Beside the open 4f shell of trivalent Ce, the gap in r²SCAN+rVV10 usually opens at the 4f levels, and one of this size was typically a third of HSE06's in our tests."]}, "run_times": {"this_property": ["Our DFT code, r²SCAN+rVV10 single point with Bader charges (12 atoms, 75 k-points, spin-polarised): 9.2 min on 16 vCPUs (Intel Xeon)."]}}